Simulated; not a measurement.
{"material": "amorphous Ta₀.₆Hf₀.₄O₂.₃ on monolayer MoS₂", "family": "amorphous insulators on monolayer channels", "design": {"channel": "MoS2", "host": "Ta", "guest": "Hf", "share": 0.4, "nitrogen": 0}, "what": "one periodic stack of amorphous Ta₀.₆Hf₀.₄O₂.₃ and monolayer MoS₂, with two interfaces", "formula": "Hf13Mo12Ta20H8O80S24", "method": "A stack is periodic, with one perfect trigonal prismatic sheet of 12 formula units between the two faces of a film of the insulator. The film was melted and quenched alone by the learned potential PET-MAD, with every mass set to 25 u, and four hydrogens on each face, which extra anions balance (two H₂O in an oxide). Restraints kept it within 21 Å, the anions apart, and each hydrogen on an anion near its face. That potential, with D3's dispersion, laid the sheet on the film and set the stack's height. Then r²SCAN+rVV10 relaxed its atoms for up to about eight steps at Γ, and r²SCAN at one other k-point lined up the sheet and the film's middle by the potentials at their atoms. The insulator's edges are medians over 6 cells of the glass alone, which PET-MAD quenched and r²SCAN relaxed. They are from PBE0 with 1/ε∞ of exact exchange, in one snapshot of PET-MAD's zero-point and 300 K vibrations. The sheet is cut from the 2H crystal, as r²SCAN+rVV10 relaxes that. Its edges are the free sheet's in HSE06, each moved as spin–orbit coupling moves r²SCAN's. The code is our DFT code, but for the crystal, the spin–orbit shifts and the glass's ε∞, which are VASP's.", "check_against_measurements": {"summary": "This method failed its check, against 20 barriers for holes by photoemission on MoS₂ and WS₂ of one or more layers. A change of insulator was 1.31 eV off (root mean square), where 0.5 was allowed and predicting no change gives 1.28. The values were 1.0 eV off, and the worst, one each of TiO₂ and ZnO, 2.5 eV. Three changes of channel on silica were 0.95 eV off, against 0.57. Six conduction edges by internal photoemission were from 0.4 eV too low to 1.4 eV too high. These figures are from before hydrogen was tethered to the anions in the melt. The channel's gap, which the barrier for electrons subtracts, is unchecked, as are the density, the permittivity and the bonds.", "properties": {}}, "caveats": ["The barriers rest on the dipoles of the film's faces, which the potential and the assumed amount of hydrogen set, and the standard errors leave that out. The potential feels no long-range field, and nothing keeps a film unpolarised. So a stack's barriers are for the film's middle, between faces whose own can differ by 2 eV. An insulator that is grown on a sheet may meet it quite differently, and its screening of the sheet's gap isn't included.", "A stack has a gap if r²SCAN gives it over 0.3 eV at its one k-point. The others are averaged in, and the mean is unsound if they are the majority.", "By our own rule, a cell is partly crystallised if its cations' strongest Bragg peak is over half a perfect crystal's. Glassy ones have 0.15 to 0.4 of it, and some lie between.", "The hybrid's gaps of these glasses can miss those of real films by about 2 eV either way. Silica's is 9.9 eV against a measured 8.9 (Afanas'ev and Stesmans, 2000).", "The quick quench leaves defects in some films, such as molecules of water, or silicon with under four anions."], "this_stack": {"electron_barrier_ev": 1.93, "hole_barrier_ev": 1.61, "r2scan_gap_at_one_k_point_ev": 2.135}, "mean_of_all_stacks": {"electron_barrier_ev": 1.571, "hole_barrier_ev": 1.972, "percent_with_a_gap": 100.0}, "partly_crystallised": false, "strongest_bragg_peak_of_the_cations": 0.273, "closest_pair_across_without_hydrogen": {"atoms": "S–O", "angstrom": 3.12}, "hydrogens_on_no_anion": 0, "oxygens_with_two_or_more_hydrogens": 1, "quench_ps": 13.8, "structure_from_learned_potential": {"lattice_angstrom": [[11.0, 0.0, 0.0], [-5.5, 9.526, 0.0], [0.0, 0.0, 26.513]], "sites_fractional": [["Mo", 0.1626, 0.6546, 0.0647], ["S", 0.8307, 0.3228, 0.0059], ["S", 0.8285, 0.3215, 0.1231], ["Mo", 0.3289, 0.987, 0.0642], ["S", 0.9965, 0.6554, 0.0061], ["S", 0.9963, 0.6554, 0.1234], ["Mo", 0.162, 0.1547, 0.065], ["S", 0.8295, 0.8221, 0.0059], ["S", 0.8289, 0.8222, 0.1232], ["Mo", 0.3295, 0.4893, 0.0649], ["S", 0.9962, 0.1556, 0.0063], ["S", 0.9952, 0.155, 0.1235], ["Mo", 0.4958, 0.8211, 0.0643], ["S", 0.1629, 0.4885, 0.0063], ["S", 0.1628, 0.4891, 0.1235], ["Mo", 0.4967, 0.322, 0.0643], ["S", 0.1628, 0.9891, 0.0063], ["S", 0.1632, 0.9886, 0.1234], ["Mo", 0.6622, 0.6553, 0.0644], ["S", 0.3283, 0.3218, 0.0066], ["S", 0.3301, 0.3224, 0.1232], ["Mo", 0.8292, 0.9886, 0.0645], ["S", 0.4954, 0.6544, 0.0059], ["S", 0.4963, 0.656, 0.1233], ["Mo", 0.6633, 0.1546, 0.0639], ["S", 0.3289, 0.8205, 0.0057], ["S", 0.3296, 0.8215, 0.1231], ["Mo", 0.8299, 0.4889, 0.0645], ["S", 0.496, 0.1548, 0.0054], ["S", 0.4958, 0.1531, 0.1219], ["Mo", 0.996, 0.8217, 0.0648], ["S", 0.6637, 0.4895, 0.0059], ["S", 0.6634, 0.49, 0.1228], ["Mo", 0.9963, 0.3223, 0.0649], ["S", 0.6629, 0.9876, 0.0056], ["S", 0.6621, 0.9882, 0.1229], ["O", 0.0911, 0.8393, 0.6872], ["Ta", 0.8327, 0.3502, 0.6976], ["Hf", 0.2365, 0.5208, 0.5284], ["O", 0.0494, 0.7259, 0.4863], ["O", 0.2552, 0.7282, 0.5349], ["O", 0.1445, 0.511, 0.3516], ["O", 0.3597, 0.63, 0.5912], ["Hf", 0.8905, 0.0855, 0.7526], ["O", 0.9449, 0.2784, 0.3143], ["O", 0.4109, 0.4341, 0.8055], ["O", 0.8148, 0.4187, 0.3447], ["O", 0.3128, 0.3832, 0.5336], ["O", 0.2692, 0.0273, 0.322], ["O", 0.1984, 0.1234, 0.8088], ["O", 0.3395, 0.9816, 0.2296], ["Hf", 0.5178, 0.8277, 0.7198], ["Ta", 0.7973, 0.9211, 0.5352], ["O", 0.6287, 0.6376, 0.874], ["O", 0.2474, 0.4609, 0.7285], ["O", 0.12, 0.7193, 0.2921], ["O", 0.6241, 0.1298, 0.4236], ["O", 0.6189, 0.5614, 0.5733], ["O", 0.8745, 0.4364, 0.2467], ["O", 0.4152, 0.7974, 0.2684], ["O", 0.1008, 0.0869, 0.6168], ["Ta", 0.5693, 0.616, 0.8067], ["O", 0.6829, 0.9882, 0.3662], ["Ta", 0.2959, 0.5462, 0.6599], ["O", 0.655, 0.636, 0.3938], ["O", 0.8269, 0.2356, 0.7475], ["Ta", 0.9118, 0.5227, 0.4927], ["Ta", 0.4557, 0.5641, 0.4165], ["Ta", 0.1265, 0.0477, 0.6823], ["O", 0.8088, 0.6487, 0.6607], ["O", 0.0606, 0.478, 0.4824], ["O", 0.698, 0.8429, 0.2935], ["O", 0.1491, 0.2009, 0.33], ["Hf", 0.7495, 0.2045, 0.3617], ["O", 0.4563, 0.281, 0.5939], ["O", 0.3331, 0.5733, 0.4636], ["O", 0.7143, 0.6442, 0.7649], ["Ta", 0.1613, 0.8394, 0.5404], ["O", 0.8817, 0.9763, 0.8171], ["O", 0.8495, 0.5384, 0.5558], ["Ta", 0.3119, 0.1983, 0.3506], ["O", 0.8154, 0.8506, 0.5999], ["O", 0.9709, 0.945, 0.73], ["O", 0.2177, 0.3713, 0.6316], ["O", 0.8542, 0.0883, 0.5851], ["O", 0.9193, 0.2576, 0.4102], ["Hf", 0.904, 0.7118, 0.7296], ["O", 0.8398, 0.7744, 0.5148], ["O", 0.0579, 0.2557, 0.7909], ["O", 0.2179, 0.0216, 0.5147], ["O", 0.0539, 0.9374, 0.8961], ["O", 0.2568, 0.2172, 0.7153], ["O", 0.5395, 0.2823, 0.2193], ["O", 0.4918, 0.319, 0.3268], ["Ta", 0.2351, 0.3145, 0.7691], ["O", 0.3499, 0.8547, 0.7354], ["Ta", 0.2676, 0.8455, 0.6738], ["O", 0.407, 0.8996, 0.3494], ["O", 0.3286, 0.3989, 0.3835], ["O", 0.6403, 0.1731, 0.3], ["O", 0.3179, 0.053, 0.6755], ["Hf", 0.4847, 0.1464, 0.6273], ["Ta", 0.1414, 0.0917, 0.4653], ["O", 0.1947, 0.6476, 0.6631], ["Hf", 0.839, 0.7482, 0.4343], ["O", 0.7089, 0.9652, 0.7214], ["O", 0.0607, 0.3347, 0.5543], ["Ta", 0.489, 0.4056, 0.5348], ["O", 0.5168, 0.2717, 0.4988], ["O", 0.7532, 0.0675, 0.493], ["Ta", 0.5245, 0.8178, 0.3258], ["O", 0.6506, 0.2668, 0.6711], ["Hf", 0.4495, 0.8508, 0.5695], ["O", 0.024, 0.9395, 0.4295], ["Hf", 0.6538, 0.3542, 0.2811], ["Hf", 0.9508, 0.2448, 0.4875], ["Hf", 0.9989, 0.5149, 0.3106], ["O", 0.4826, 0.9364, 0.4878], ["Ta", 0.0166, 0.2184, 0.6171], ["Ta", 0.7111, 0.6922, 0.3229], ["Hf", 0.604, 0.1568, 0.5002], ["O", 0.9877, 0.0752, 0.509], ["O", 0.0089, 0.1578, 0.6886], ["O", 0.0249, 0.7831, 0.5876], ["O", 0.4934, 0.6316, 0.3329], ["O", 0.5667, 0.0817, 0.5723], ["O", 0.9454, 0.3371, 0.6481], ["O", 0.5002, 0.3645, 0.898], ["O", 0.7095, 0.5642, 0.278], ["O", 0.8042, 0.316, 0.4996], ["O", 0.9033, 0.5279, 0.7267], ["O", 0.3003, 0.1572, 0.4197], ["O", 0.6028, 0.8257, 0.5444], ["O", 0.49, 0.7644, 0.405], ["O", 0.516, 0.7431, 0.7904], ["O", 0.8827, 0.7724, 0.3553], ["O", 0.8149, 0.5521, 0.4423], ["Hf", 0.1101, 0.3263, 0.374], ["O", 0.1263, 0.2587, 0.4471], ["Ta", 0.6159, 0.9391, 0.4373], ["O", 0.5305, 0.5103, 0.4705], ["O", 0.4806, 0.6531, 0.6849], ["Ta", 0.0384, 0.9569, 0.826], ["O", 0.7373, 0.8633, 0.4528], ["O", 0.3032, 0.9203, 0.5973], ["O", 0.4663, 0.8882, 0.6499], ["O", 0.0121, 0.7913, 0.7965], ["Ta", 0.2991, 0.8813, 0.2912], ["Ta", 0.8114, 0.6785, 0.5922], ["H", 0.9371, 0.2263, 0.2842], ["H", 0.405, 0.0811, 0.224], ["H", 0.5098, 0.3347, 0.1988], ["H", 0.8944, 0.4591, 0.2115], ["H", 0.4488, 0.3261, 0.9289], ["H", 0.595, 0.5476, 0.8922], ["H", 0.9817, 0.874, 0.9188], ["H", 0.4312, 0.323, 0.8715]]}, "structure_after_r2scan": {"lattice_angstrom": [[11.0, 0.0, 0.0], [-5.5, 9.526, 0.0], [0.0, 0.0, 26.513]], "sites_fractional": [["Mo", 0.1872, 0.6167, 0.0646], ["S", 0.8539, 0.283, 0.0054], ["S", 0.8534, 0.2827, 0.1233], ["Mo", 0.3534, 0.9497, 0.0645], ["S", 0.0207, 0.6165, 0.0055], ["S", 0.0201, 0.6166, 0.1234], ["Mo", 0.1857, 0.1151, 0.0643], ["S", 0.8538, 0.7835, 0.0052], ["S", 0.8532, 0.7831, 0.1231], ["Mo", 0.3537, 0.4506, 0.0643], ["S", 0.02, 0.1165, 0.0053], ["S", 0.0197, 0.1159, 0.1233], ["Mo", 0.5201, 0.7831, 0.0644], ["S", 0.187, 0.4502, 0.0055], ["S", 0.1871, 0.4499, 0.1234], ["Mo", 0.521, 0.283, 0.0644], ["S", 0.1871, 0.9494, 0.0055], ["S", 0.1861, 0.9492, 0.1233], ["Mo", 0.6868, 0.6166, 0.064], ["S", 0.353, 0.2825, 0.006], ["S", 0.3529, 0.2829, 0.1227], ["Mo", 0.8533, 0.95, 0.0642], ["S", 0.5199, 0.6166, 0.0053], ["S", 0.5206, 0.6166, 0.1233], ["Mo", 0.6868, 0.1162, 0.0642], ["S", 0.3535, 0.7831, 0.0056], ["S", 0.3538, 0.7836, 0.1236], ["Mo", 0.8539, 0.4497, 0.0642], ["S", 0.5201, 0.1162, 0.0054], ["S", 0.5206, 0.1159, 0.123], ["Mo", 0.0203, 0.7832, 0.0643], ["S", 0.6875, 0.4498, 0.0053], ["S", 0.6879, 0.4508, 0.1229], ["Mo", 0.0204, 0.2831, 0.0644], ["S", 0.6865, 0.9495, 0.0053], ["S", 0.6868, 0.9498, 0.1233], ["O", 0.0818, 0.8513, 0.6879], ["Ta", 0.8234, 0.3603, 0.6985], ["Hf", 0.2278, 0.5312, 0.5287], ["O", 0.0406, 0.7381, 0.4863], ["O", 0.2466, 0.7391, 0.5352], ["O", 0.1326, 0.5226, 0.3537], ["O", 0.3534, 0.6421, 0.5909], ["Hf", 0.8831, 0.0989, 0.7538], ["O", 0.9375, 0.2935, 0.3138], ["O", 0.405, 0.4483, 0.8048], ["O", 0.8051, 0.4298, 0.3457], ["O", 0.3039, 0.3923, 0.5331], ["O", 0.2652, 0.0399, 0.3219], ["O", 0.1908, 0.1358, 0.8067], ["O", 0.333, 0.9922, 0.2296], ["Hf", 0.5113, 0.8413, 0.7196], ["Ta", 0.7897, 0.9333, 0.5355], ["O", 0.6239, 0.6557, 0.8739], ["O", 0.2399, 0.4733, 0.7276], ["O", 0.1145, 0.7279, 0.2908], ["O", 0.6159, 0.1423, 0.4241], ["O", 0.6115, 0.5713, 0.5739], ["O", 0.863, 0.447, 0.2467], ["O", 0.4167, 0.8161, 0.2679], ["O", 0.0914, 0.0982, 0.6175], ["Ta", 0.5622, 0.631, 0.8068], ["O", 0.6747, 0.0009, 0.3668], ["Ta", 0.2874, 0.5583, 0.6597], ["O", 0.6478, 0.648, 0.3946], ["O", 0.8184, 0.2476, 0.7488], ["Ta", 0.9047, 0.5343, 0.4932], ["Ta", 0.4483, 0.5758, 0.4174], ["Ta", 0.1199, 0.0611, 0.6831], ["O", 0.8029, 0.6612, 0.6607], ["O", 0.0531, 0.489, 0.4827], ["O", 0.6951, 0.8545, 0.2949], ["O", 0.1411, 0.2138, 0.3294], ["Hf", 0.7411, 0.2178, 0.3625], ["O", 0.4477, 0.2907, 0.5944], ["O", 0.3245, 0.5844, 0.464], ["O", 0.7063, 0.6585, 0.7646], ["Ta", 0.1539, 0.8517, 0.5403], ["O", 0.8742, 0.9904, 0.8181], ["O", 0.8428, 0.5492, 0.5565], ["Ta", 0.3032, 0.2101, 0.35], ["O", 0.8051, 0.8614, 0.6004], ["O", 0.9687, 0.9613, 0.7335], ["O", 0.21, 0.3832, 0.6312], ["O", 0.8468, 0.1002, 0.585], ["O", 0.9104, 0.2681, 0.4102], ["Hf", 0.8955, 0.721, 0.7304], ["O", 0.8312, 0.7849, 0.5155], ["O", 0.0531, 0.2714, 0.791], ["O", 0.2094, 0.0333, 0.5146], ["O", 0.0492, 0.9522, 0.894], ["O", 0.2529, 0.2336, 0.714], ["O", 0.5259, 0.2812, 0.2196], ["O", 0.4827, 0.3322, 0.3258], ["Ta", 0.229, 0.327, 0.7689], ["O", 0.3411, 0.8651, 0.7351], ["Ta", 0.2582, 0.8569, 0.6738], ["O", 0.396, 0.9043, 0.3501], ["O", 0.3205, 0.4112, 0.3839], ["O", 0.6307, 0.1837, 0.3008], ["O", 0.309, 0.064, 0.6758], ["Hf", 0.4766, 0.1561, 0.6275], ["Ta", 0.1345, 0.1048, 0.4652], ["O", 0.1853, 0.6591, 0.6616], ["Hf", 0.832, 0.7593, 0.4351], ["O", 0.7032, 0.9782, 0.7211], ["O", 0.052, 0.345, 0.5544], ["Ta", 0.4806, 0.4159, 0.5355], ["O", 0.5102, 0.2852, 0.4984], ["O", 0.744, 0.0786, 0.4931], ["Ta", 0.52, 0.8302, 0.3261], ["O", 0.6416, 0.2748, 0.6718], ["Hf", 0.4415, 0.8622, 0.5693], ["O", 0.0163, 0.952, 0.4297], ["Hf", 0.6431, 0.3627, 0.2801], ["Hf", 0.9424, 0.2556, 0.4876], ["Hf", 0.9887, 0.5255, 0.3114], ["O", 0.473, 0.9481, 0.4878], ["Ta", 0.009, 0.2304, 0.6176], ["Ta", 0.7042, 0.7011, 0.3236], ["Hf", 0.5964, 0.1694, 0.5005], ["O", 0.9783, 0.0858, 0.5084], ["O", 0.0007, 0.1678, 0.6893], ["O", 0.0178, 0.7953, 0.5877], ["O", 0.4862, 0.6432, 0.3324], ["O", 0.5585, 0.0934, 0.5721], ["O", 0.9376, 0.3468, 0.6494], ["O", 0.5134, 0.3764, 0.8946], ["O", 0.7007, 0.5738, 0.2777], ["O", 0.7967, 0.3272, 0.5003], ["O", 0.893, 0.5382, 0.7276], ["O", 0.292, 0.1682, 0.419], ["O", 0.5945, 0.838, 0.5437], ["O", 0.4854, 0.7758, 0.4057], ["O", 0.5088, 0.7576, 0.7899], ["O", 0.876, 0.777, 0.3561], ["O", 0.8052, 0.562, 0.4434], ["Hf", 0.102, 0.3383, 0.3741], ["O", 0.1181, 0.2714, 0.4472], ["Ta", 0.6081, 0.9514, 0.4379], ["O", 0.5233, 0.5243, 0.4718], ["O", 0.4728, 0.6678, 0.6843], ["Ta", 0.0308, 0.9684, 0.8236], ["O", 0.7311, 0.8757, 0.4534], ["O", 0.2961, 0.9334, 0.5973], ["O", 0.4587, 0.9038, 0.65], ["O", 0.002, 0.7985, 0.7971], ["Ta", 0.2927, 0.8918, 0.2912], ["Ta", 0.8045, 0.6909, 0.5923], ["H", 0.9299, 0.2404, 0.2839], ["H", 0.4058, 0.0901, 0.2239], ["H", 0.4764, 0.3158, 0.1998], ["H", 0.8847, 0.4926, 0.2143], ["H", 0.4667, 0.3287, 0.9253], ["H", 0.5962, 0.5664, 0.8915], ["H", 0.9838, 0.8788, 0.9159], ["H", 0.4428, 0.3329, 0.8687]]}, "definitions": "The barrier for holes is the channel's valence edge less the insulator's, and that for electrons is the insulator's conduction edge less the channel's. By our own rule, the glass's valence edge passes over one filled level for every 20 anions, which in oxides usually puts it 0.2 to 0.7 eV under the highest, and with nitrogen can put it further. Its conduction edge passes over up to as many empty levels that are spread over fewer than ten atoms.", "run_times": ["r²SCAN and HSE06 on the channel in our DFT code, 2 runs (3 to 12 atoms): 8 to 30 s each on 16 vCPUs (AMD EPYC, Intel Xeon).", "melt, quench and vibrations of the glass with PET-MAD, 6 runs (99 atoms): 2,014 to 2,420 s each on 4 vCPUs (AMD EPYC).", "r²SCAN relaxation of the glass in our DFT code, 6 runs (99 atoms): 110 to 450 s each on 16 vCPUs (AMD EPYC, Intel Xeon).", "levels of the glass in our DFT code, once with HSE06 and twice with dielectric-dependent PBE0, 6 runs (99 atoms): 310 to 580 s each on 16 vCPUs (AMD EPYC, Intel Xeon).", "melt and quench of the film with PET-MAD, 16 runs (121 atoms): 1,759 to 2,041 s each on 4 vCPUs (AMD EPYC).", "relaxation of the sheet on the film with PET-MAD and D3, 16 runs (157 atoms): 407 to 778 s each on 4 vCPUs (AMD EPYC, Intel Xeon).", "r²SCAN+rVV10 relaxation of the stack in our DFT code, 16 runs (157 atoms): 81 to 252 s each on 16 vCPUs (AMD EPYC, Intel Xeon)."]}